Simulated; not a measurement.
{"material": "ZnO with Li on 16.7% of the cation sites and Y on 16.7% of the cation sites, stress-free", "series": ["ZnO with 8 Li on cation sites and 8 X on cation sites, in a cell of 48 formula units, stress-free: the element X changes", "ZnO with n Li on cation sites and n Y on cation sites, in a cell of 48 formula units, stress-free: the number n changes"], "method": "Plane-wave PAW DFT in our DFT code, with static nuclei, in a neutral periodic cell of 48 formula units, Zn32Li8Y8O48. Structures were searched with the learned potential PET-MAD, which also proposed the steps, and relaxed on r²SCAN+rVV10's forces at the k-point (¼, ¼, ¼). Values in r²SCAN, PBEsol and LDA are each relaxed again in that functional, on its own lattice, and HSE06's are single points on the r²SCAN+rVV10 structures. Energies, gaps and charges are taken on four k-points that include Γ, after a search for lower electronic states, which also tries spin in the main method, and in the others if the gap is narrow. A gap is between the last filled and the first empty level there, a defect's included. The smooth cutoff is centred at 570 eV, or 510 eV in HSE06. The cell's size and c/a are free, and it keeps its hexagonal shape. The cations are in one fixed quasi-random arrangement. Coordinations are Hoppe's effective ones, with their weighted bond lengths. The dopants' and vacancies' sites aren't searched again in the reversed state, so it can differ in energy.", "known_errors": ["The checks against measurements give mean differences, for r²SCAN+rVV10 unless another method is named. Our marks were set beforehand. A value's is in brackets, and changes between compositions or stresses have to be within 50% of their size, with 80% going the right way.", "The polarisation, against the remanent one of AlScN, AlBN, AlYN, AlGdN, GaScN and ZnMgO films: 7% off on 15 values (mark 10%); the changes are 37% off; 6 of 6 go the right way. This met our marks.", "The steepest slope of a uniform reversal's energy against its polarisation, in stress-free cells, against alloy films' coercive fields: 4.0 times as large on 9 values (mark 50%). This missed our marks. In clamped AlScN it's 6 times. Films switch by nuclei and moving walls.", "That slope's relative changes, against those of coercive fields: the changes are 39% off; 12 of 14 go the right way. This met our marks.", "Barriers have no measured values. Other dopants weren't checked, nor the effects of vacancies.", "VASP's r²SCAN+rVV10 differs by 1% on 6 barriers (of 228 meV per formula unit on average).", "In undoped crystals, on 24 barriers (of 409 meV per formula unit on average), the differences from the RPA are 3% for r²SCAN+rVV10, 4% for r²SCAN, 8% for PBEsol, 4% for LDA and 2% for HSE06.", "The free path is searched twice, the second time harder, and the lower sound one is kept. ", "Our DFT code warns that the Berry phases' mesh is coarse, but 2×2×4 k-points changed 7 polarisations by 0.2% at most.", "Another quasi-random arrangement of the dopants changed 12 uniform barriers by 4% on average, and 19 meV per formula unit at most."], "starting_state": {"r²SCAN+rVV10": {"a_A": 3.331, "c_A": 5.066, "c_over_a": 1.521, "mean_u": 0.3968, "least_and_most_buckling_of_a_column_A": [0.32, 0.71], "volume_per_cation_site_A3": 24.34, "by_element": {"Zn": {"coordination": 3.9, "bond_A": 1.973, "bader_charge_e": 1.27}, "Li": {"coordination": 3.8, "bond_A": 1.979, "bader_charge_e": 0.89}, "Y": {"coordination": 4.4, "bond_A": 2.176, "bader_charge_e": 2.16}, "O": {"coordination": 3.9, "bond_A": 2.003, "bader_charge_e": -1.35}}}, "gap_eV": {"r²SCAN+rVV10": 1.92, "HSE06": 3.14}}, "uniform_reversal": {"by the layered hexagonal structure": {"motion": "Each buckled layer flattens, and buckles the other way.", "no_band_to_a_reversed_state": "In r²SCAN+rVV10 the reversed state had 3 of its 24 columns turn back. It ended with a mean buckling of 0.41 Å the reversed way, 1 column flat, and its atoms 0.33 Å rms sideways from their sites."}}, "run_times": ["one route's r²SCAN+rVV10 relaxations and elastic bands in our DFT code, with starts and steps from PET-MAD (96 atoms): 504 s on 8 vCPUs (AMD EPYC 9755).", "r²SCAN+rVV10 single points in our DFT code, with a search for lower electronic states and Bader charges (96 atoms): 659 s on 8 vCPUs (AMD EPYC 9755).", "the phases, bands and saddle relaxed again in r²SCAN, in our DFT code, with steps from PET-MAD (96 atoms): 212 s on 8 vCPUs (AMD EPYC 9755).", "r²SCAN single points in our DFT code, with a search for lower electronic states (96 atoms): 332 s on 8 vCPUs (AMD EPYC 9755).", "the phases, bands and saddle relaxed again in PBEsol, in our DFT code, with steps from PET-MAD (96 atoms): 151 s on 8 vCPUs (AMD EPYC 9755).", "PBEsol single points in our DFT code, with a search for lower electronic states (96 atoms): 71 s on 8 vCPUs (AMD EPYC 9755).", "the phases, bands and saddle relaxed again in LDA, in our DFT code, with steps from PET-MAD (96 atoms): 141 s on 8 vCPUs (AMD EPYC 9755).", "LDA single points in our DFT code, with a search for lower electronic states (96 atoms): 61 s on 8 vCPUs (AMD EPYC 9755).", "HSE06 single points in our DFT code, with a search for lower electronic states (96 atoms): 30 s on one H100."]}